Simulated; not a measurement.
{"formula": "TaNb2In", "space_group": "Cmmm", "property": "electric field gradients and quadrupole couplings", "method": {"name": "r²SCAN", "program": "dft", "known_error": "In our tests on 74 crystals, 83 quadrupole couplings of various elements lay typically 10% from the measured ones, and within 25% four times in five, though small ones can be far off."}, "notes": ["The gradients are for atoms at rest. Vzz is the tensor's principal value of largest size. A coupling is the size of eQVzz/h, for the isotope's tabulated quadrupole moment Q (Stone, IAEA, INDC(NDS)-0833, 2021).", "Spin–orbit coupling is left out, which can move the gradients at and beside Ta and In. In our tests it moved some heavy elements' by next to nothing, and Bi's in Bi₂Se₃ by over half."], "caution": "Some of these results are doubtful; see the notes after them.", "values": {"sites": {"Ta": {"Vzz_1e21_V_per_m2": -6.04, "asymmetry": 0.04, "isotope": "181Ta", "quadrupole_coupling_size_MHz": 463, "highest_NQR_line_MHz": 99.2}, "Nb": {"Vzz_1e21_V_per_m2": -4.92, "asymmetry": 0.7, "isotope": "93Nb", "quadrupole_coupling_size_MHz": 38.1, "highest_NQR_line_MHz": 6.08}, "In": {"Vzz_1e21_V_per_m2": -12.0, "asymmetry": 0.05, "Vzz_axis": "along c", "isotope": "115In", "quadrupole_coupling_size_MHz": 224, "highest_NQR_line_MHz": 37.3}}}, "structure": {"cell": {"a": 3.494, "b": 4.596, "c": 9.397}, "sites": [["Ta", "2a", 0, 0, 0], ["Nb", "4l", 0, 0.5, 0.2431], ["In", "2d", 0, 0, 0.5]], "relaxed_in": "r²SCAN", "starting_structure": "a calculated one, made by putting other elements into a structure from the Materials Project or the Crystallography Open Database and relaxing it with the learned potential PET-OMat"}, "ground_state": {"method": "r²SCAN", "program": "dft", "energy_above_hull_meV_per_atom": 52, "magnetic_order": "none"}, "notes_on_the_results": {"notes": ["By Löwdin's projections, In's p orbital along the axis of Vzz holds 0.91 electrons, and the two across it 0.70 each on average. These counts move charge from anions to cations, so they compare only between sites with like neighbours, and to about 0.03 electron. In our tests such counts followed large changes of a gradient, but not always those of about 10%.", "At Ta and Nb, a coarser mesh of k-points may change the gradient by up to a quarter, or by 0.04 × 10²¹ V/m² where it is small.", "The remaining notes are on the crystal's structure and ground state.", "Another structure of this formula, one from Alexandria in space group P4/mmm, lies 48 meV per atom below the crystal."]}, "run_times": {"this_property": ["r²SCAN single point with electric field gradients, 2 runs (4 atoms): 13 s (5,488 k-points) and 24 s (13,068 k-points) on 16 vCPUs (AMD EPYC).", "r²SCAN single point (4 atoms, 2,888 k-points): 27 s on 4 vCPUs (AMD EPYC).", "Together these used 12 vCPU-minutes."]}}